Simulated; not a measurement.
{"subject": "A step of wet etching: the Si–H bond of Si–H at a corner of a ten-atom cage cut from silicon and capped with H, as on a (111) face, attacked in water by HF₂⁻, with 3 further water molecules", "context": "The cluster is a free molecule that stands for one site of silicon, with no lattice to hold it. The etchant is met in buffered and dilute HF. Clusters and etchants are crossed systematically, so this needn't be a workable etch, and one step's rate isn't a film's etch rate.", "cluster_smiles": "[SiH2]1[SiH]2[SiH2][SiH]3[SiH2][SiH]1[SiH2][Si:1]([H:2])([SiH2]2)[SiH2]3", "etchant_smiles": "[F-:3].F", "numbered_atoms": "1 is the centre, 2 leaves it, and 3 or an atom like it attacks. Protons on N, O, S and halogens are free to move, so the names are of the starting forms.", "total_charge": -1, "method": {"search": "A learned potential (OrbMol-v2), with a correction for the solvent that we fitted to DFT, searched at random for the complexes, intermediates and saddles, with protons passing directly or by way of the other molecules. It kept only paths on which the named etchant breaks the named bond, though a water may bind the centre too, and which leave the cluster's other bonds whole. So an attack by another of the molecules, on another bond or on a capping group may be faster. Most of that search ran on a quicker network that we taught to copy the potential, which then refined the lowest. All structures are closed shells, so no path by way of radicals, or of the solid's own electrons and holes, was searched.", "structures_and_vibrations": "B3LYP-D4 in PySCF, in a C-PCM continuum of water with SMD's radii (but at least 2 Å for metals), then converged the lowest candidates, followed each saddle downhill to both its ends by relaxations in short steps, and gave the vibrations, by differences of its forces. Its basis is def2-SVP on H to F, and def2-TZVP on heavier atoms without the main groups' f functions, with diffuse functions on N, chalcogens and halogens. Every structure, vibration and energy here is from DFT or beyond. ", "energies": "Final energies are single points by PySCF, in the def2-TZVPD basis with density fitting, in SMD's continuum of water at 25 °C, with SMD18's radii for Br and I and at least 2 Å for each metal. Elements past Kr have def2's scalar-relativistic core potentials, and there is no other relativity, no spin–orbit coupling and no counterpoise correction. The second continuum is C-PCM, with 1.2 times the van der Waals radii (1.32 Å for H, and at least 2.4 Å for metals) and no surface tensions. The values in a vacuum are on the same structures. There most ions with two or more negative charges don't bind their last electrons, which only the basis holds in. CCSD(T) is a composite estimate of its basis limit in a vacuum, with ωB97M-V's solvation energy added: Hartree–Fock in quadruple zeta, MP2's correlation extrapolated from triple and quadruple zeta (both by PySCF), and Psi4's DLPNO-CCSD(T) less its local MP2 in triple zeta, with its normal cut-offs, but for a tight one on pairs and looser ones on triples. The bases are jun-cc-pV(n+d)Z for H, B to F and Al to Cl, cc-pwCVnZ for the d block, and aug-cc-pwCVnZ less its highest diffuse shell for the heavier p block, with core potentials from Cu on. The d block's outer cores and the heavier p block's d shells are correlated, and other cores are frozen. On 14 small reactions of ours, the local approximation was 0.014 eV (0.6% of their mean size) from canonical CCSD(T) on average, and at most 0.04 eV (3%), and bound every complex a little too weakly.", "charges_and_bond_orders": "Charges, Wiberg's bond orders (both in intrinsic atomic orbitals) and frontier levels are ωB97M-V's in SMD. Atoms are numbered by their lines in that point's own structure, and angles are in degrees.", "free_energies": "A free energy adds to each method's energy the zero-point and thermal terms of a rigid rotor and harmonic oscillator, with Grimme's free-rotor entropy for soft modes, at 1 mol/L. Each state is the lowest arrangement that was found for it, with no symmetry number or entropy of conformers, so values are for one bond. Changes of conformer and of hydrogen bonds, the moves of protons away from an intermediate's centre or within the reactants' and products' complexes, and a metal's uptake of water are all taken to be fast.", "barriers_and_rates": "The barrier is the largest rise in free energy along the path, from the separate reactants, their complex, or any intermediate that is reached before that rise's top. B3LYP-D4, with estimated thermal terms, judges which minima off the path are so reached. But where such a minimum seemed deep enough to raise the barrier, and its way in lay within about 30 kJ/mol of that top, ωB97M-V at 25 °C settles it for all methods. Every method's barrier is along the path that is lowest by ωB97M-V, which needn't be its own lowest. Rates are Eyring's, with no tunnelling or recrossing. The continuum is that of pure water at 25 °C at every temperature, which is a rough stand-in for a hot or concentrated bath, and its own entropy is counted in the energy. Bringing molecules together costs a gas's entropy here, so a barrier from the separate reactants probably grows too fast with temperature, by roughly 15 kJ/mol in 100 K, and these rates give no reliable activation energy."}, "known_errors": "These calculations missed their check against measurements, in every method. On 31 measured rates of molecules in water, ωB97M-V's barriers are 13 kJ/mol (17%) off on average, which is over a hundredfold in rate. It orders 49 of 53 clearly different pairs of molecules' rates rightly, but its differences are about as far off as the measured ones are large. Against 19 etch rates of Si, Ge and their compounds, each taken as one site's barrier, it's 27 kJ/mol (30%) off, and orders only 16 of 21 clear pairs rightly, so it doesn't predict selectivities. Its 22 activation energies are 30 kJ/mol (51%) too low on average. No molecule tested an oxidation, fluoride's attack on Si, or any bond of Si or Ge but Si–O, and nothing tested HfO₂, ZrO₂, a low-k film or any III–V compound but AlN. For Si–Si and Si–H bonds, ωB97M-V's barriers are 4 kJ/mol (5%) off on average against five etch rates of silicon, in baths with no oxidant. In our own tests, three new searches in place of the one, with an earlier and less thorough way of following them up, moved 102 barriers by 4 kJ/mol (6%) on average, 13 of them by over 10, and by at most 26. Converging and vibrating the structures again in a triple-zeta basis on every atom moved 21 smaller cases' barriers by 1.2 kJ/mol (1.4%) on average, and by at most 4. The forces leave out the grid's response. Adding it, on a finer grid, moved 34 structures' free energies by 0.3 kJ/mol on average (0.4% of a typical barrier), and by at most 3.", "separate_reactants": {"about": "The zero of every level is the cluster alone at 1 mol/L, and the etchant together with its waters at 1 mol/L, each in the continuum. The etchant's waters are arranged as in a further search, for forms with fewer hydrogen bonds, whose softer vibrations lower the free energy. ", "cluster": {"centre": "Si8", "centre's_charge": 0.03, "centre's_neighbours": [{"atoms": "Si8–H22", "group": "H, which leaves", "length_ang": 1.492, "bond_order": 0.96, "charge": -0.08}, {"atoms": "Si8–Si7", "group": "SiH₂(Si)", "length_ang": 2.347, "bond_order": 0.99, "charge": 0.24, "angle_from_the_leaving_atom": 110}, {"atoms": "Si8–Si9", "group": "SiH₂(Si)", "length_ang": 2.347, "bond_order": 0.99, "charge": 0.24, "angle_from_the_leaving_atom": 110}, {"atoms": "Si8–Si10", "group": "SiH₂(Si)", "length_ang": 2.347, "bond_order": 0.99, "charge": 0.24, "angle_from_the_leaving_atom": 110}], "highest_filled_eV": -9.508, "lowest_empty_eV": 0.382}, "etchant_with_its_waters": {"molecules": "HF₂⁻ + 3 H₂O", "highest_filled_eV": -11.33, "imaginary_modes_counted_as_real_per_cm": ["52i"]}}, "mechanism": "associative: the centre takes a new group, and the bond breaks afterwards", "lowest_path_found": [{"point": "the reactants' complex", "molecules": "Si₁₀H₁₆ + HF₂⁻ + 3 H₂O", "free_energy_at_25_C_kJ_per_mol": {"ωB97M-V": 38.5, "PBE0-D3(BJ)": 37.0, "r²SCAN-D4": 35.3, "LC-ωPBE-D3(BJ)": 39.7, "ωB97M-V in C-PCM": 41.4}, "energy_without_thermal_terms_by_ωB97M-V_kJ_per_mol": -26.2, "centre": "Si8", "centre's_charge": 0.03, "centre's_neighbours": [{"atoms": "Si8–H9", "group": "H, which leaves", "length_ang": 1.492, "bond_order": 0.96, "charge": -0.08}, {"atoms": "Si8–Si7", "group": "SiH₂(Si)", "length_ang": 2.346, "bond_order": 0.99, "charge": 0.24, "angle_from_the_leaving_atom": 110}, {"atoms": "Si8–Si10", "group": "SiH₂(Si)", "length_ang": 2.346, "bond_order": 0.99, "charge": 0.24, "angle_from_the_leaving_atom": 110}, {"atoms": "Si8–Si11", "group": "SiH₂(Si)", "length_ang": 2.348, "bond_order": 0.99, "charge": 0.24, "angle_from_the_leaving_atom": 110}]}, {"point": "saddle 1", "what": "Between the two ends of its descents, Si8–F13 forms, H33 moves from O15 to F12 and H36 moves from F13 to O15.", "unstable_mode_per_cm": "152i", "that_mode_mostly_changes": ["Si8–F13", "O15–H33", "F12–H33", "F13–H36"], "free_energy_at_25_C_kJ_per_mol": {"ωB97M-V": 81.6, "PBE0-D3(BJ)": 83.0, "r²SCAN-D4": 75.1, "LC-ωPBE-D3(BJ)": 90.6, "ωB97M-V in C-PCM": 78.1}, "energy_without_thermal_terms_by_ωB97M-V_kJ_per_mol": 12.5, "centre": "Si8", "centre's_charge": 0.26, "centre's_neighbours": [{"atoms": "Si8–H9", "group": "H, which leaves", "length_ang": 1.489, "bond_order": 0.93, "charge": -0.12}, {"atoms": "Si8–Si7", "group": "SiH₂(Si)", "length_ang": 2.343, "bond_order": 0.97, "charge": 0.23, "angle_from_the_leaving_atom": 118}, {"atoms": "Si8–Si10", "group": "SiH₂(Si)", "length_ang": 2.431, "bond_order": 0.86, "charge": 0.11, "angle_from_the_leaving_atom": 95}, {"atoms": "Si8–Si11", "group": "SiH₂(Si)", "length_ang": 2.344, "bond_order": 0.98, "charge": 0.23, "angle_from_the_leaving_atom": 117}, {"atoms": "Si8–F13", "group": "F", "length_ang": 2.148, "bond_order": 0.16, "charge": -0.7, "hydrogen_bonds_accepted": 1, "angle_from_the_leaving_atom": 82}], "other_changing_bonds": [{"atoms": "F12–H33", "length_ang": 1.153, "bond_order": 0.4}, {"atoms": "F13–H36", "length_ang": 1.454, "bond_order": 0.19}, {"atoms": "O15–H33", "length_ang": 1.195, "bond_order": 0.43}, {"atoms": "O15–H36", "length_ang": 1.026, "bond_order": 0.65}]}, {"point": "intermediate 1", "what": "an adduct", "molecules": "Si₁₀H₁₆F⁻ + HF + 3 H₂O", "free_energy_at_25_C_kJ_per_mol": {"ωB97M-V": 71.2, "PBE0-D3(BJ)": 74.3, "r²SCAN-D4": 67.2, "LC-ωPBE-D3(BJ)": 85.5, "ωB97M-V in C-PCM": 67.1}, "energy_without_thermal_terms_by_ωB97M-V_kJ_per_mol": 1.4, "centre": "Si8", "centre's_charge": 0.38, "centre's_neighbours": [{"atoms": "Si8–H9", "group": "H, which leaves", "length_ang": 1.494, "bond_order": 0.9, "charge": -0.14}, {"atoms": "Si8–Si7", "group": "SiH₂(Si)", "length_ang": 2.348, "bond_order": 0.96, "charge": 0.2, "angle_from_the_leaving_atom": 119}, {"atoms": "Si8–Si10", "group": "SiH₂(Si)", "length_ang": 2.49, "bond_order": 0.78, "charge": 0.05, "angle_from_the_leaving_atom": 89}, {"atoms": "Si8–Si11", "group": "SiH₂(Si)", "length_ang": 2.349, "bond_order": 0.96, "charge": 0.2, "angle_from_the_leaving_atom": 118}, {"atoms": "Si8–F13", "group": "F", "length_ang": 1.905, "bond_order": 0.27, "charge": -0.67, "hydrogen_bonds_accepted": 1, "angle_from_the_leaving_atom": 87}]}, {"point": "saddle 2", "what": "Between the two ends of its descents, Si8–H9 breaks and H32 moves from F13 to H9.", "unstable_mode_per_cm": "441i", "that_mode_mostly_changes": ["H9–H32", "F13–H32", "Si8–H9"], "free_energy_at_25_C_kJ_per_mol": {"ωB97M-V": 133.3, "PBE0-D3(BJ)": 127.5, "r²SCAN-D4": 114.2, "LC-ωPBE-D3(BJ)": 145.3, "ωB97M-V in C-PCM": 132.3}, "energy_without_thermal_terms_by_ωB97M-V_kJ_per_mol": 74.0, "centre": "Si8", "centre's_charge": 0.54, "centre's_neighbours": [{"atoms": "Si8–H9", "group": "H, which leaves", "length_ang": 1.824, "bond_order": 0.34, "charge": -0.28}, {"atoms": "Si8–Si7", "group": "SiH₂(Si)", "length_ang": 2.353, "bond_order": 0.95, "charge": 0.2, "angle_from_the_leaving_atom": 87}, {"atoms": "Si8–Si10", "group": "SiH₂(Si)", "length_ang": 2.352, "bond_order": 0.95, "charge": 0.21, "angle_from_the_leaving_atom": 84}, {"atoms": "Si8–Si11", "group": "SiH₂(Si)", "length_ang": 2.422, "bond_order": 0.82, "charge": 0.12, "angle_from_the_leaving_atom": 168}, {"atoms": "Si8–F12", "group": "F", "length_ang": 1.695, "bond_order": 0.51, "charge": -0.59, "hydrogen_bonds_accepted": 1, "angle_from_the_leaving_atom": 80}], "other_changing_bonds": [{"atoms": "H9–H32", "length_ang": 1.027, "bond_order": 0.38}, {"atoms": "F13–H32", "length_ang": 1.131, "bond_order": 0.42}], "other_imaginary_modes_counted_as_real_per_cm": ["12i"]}, {"point": "the products' complex", "molecules": "Si₁₀H₁₅F + F⁻ + H₂ + 3 H₂O", "free_energy_at_25_C_kJ_per_mol": {"ωB97M-V": 6.5, "PBE0-D3(BJ)": 16.7, "r²SCAN-D4": 5.0, "LC-ωPBE-D3(BJ)": 15.3, "ωB97M-V in C-PCM": 15.0}, "energy_without_thermal_terms_by_ωB97M-V_kJ_per_mol": -36.5, "centre": "Si8", "centre's_charge": 0.55, "centre's_neighbours": [{"atoms": "Si8–H9", "group": "H₂, which leaves", "length_ang": 5.007, "bond_order": 0, "charge": 0.01}, {"atoms": "Si8–Si7", "group": "SiH₂(Si)", "length_ang": 2.349, "bond_order": 0.97, "charge": 0.21}, {"atoms": "Si8–Si10", "group": "SiH₂(Si)", "length_ang": 2.348, "bond_order": 0.97, "charge": 0.22}, {"atoms": "Si8–Si11", "group": "SiH₂(Si)", "length_ang": 2.349, "bond_order": 0.97, "charge": 0.21}, {"atoms": "Si8–F12", "group": "F", "length_ang": 1.667, "bond_order": 0.58, "charge": -0.57, "hydrogen_bonds_accepted": 2}]}], "barrier": {"at_25_C_kJ_per_mol": {"ωB97M-V": 133.3, "PBE0-D3(BJ)": 127.5, "r²SCAN-D4": 114.2, "LC-ωPBE-D3(BJ)": 145.3, "ωB97M-V in C-PCM": 132.3}, "range_over_the_methods_kJ_per_mol": 31.1, "that_range_as_percent_of_ωB97M-V's_barrier": 23, "by_ωB97M-V_it_runs": "from the separate reactants to saddle 2", "its_parts_by_ωB97M-V_kJ_per_mol": {"energy_in_a_vacuum": 17.4, "the_continuum": 56.5, "zero_point_energy": -1.1, "thermal_enthalpy": -1.8, "minus_T_times_entropy": 62.1}, "the_same_rise_by_the_structures'_B3LYP-D4_kJ_per_mol": 148.0}, "rates": [{"celsius": 25, "barrier_by_ωB97M-V_kJ_per_mol": 133.3, "log10_of_the_rate_per_second_with_1_mol_per_L_of_etchant": {"ωB97M-V": -10.6, "PBE0-D3(BJ)": -9.6, "r²SCAN-D4": -7.2, "LC-ωPBE-D3(BJ)": -12.7, "ωB97M-V in C-PCM": -10.4}, "log10_of_the_dilute_rate_constant_from_the_separate_reactants_by_ωB97M-V_L_per_mol_s": -10.6}, {"celsius": 80, "barrier_by_ωB97M-V_kJ_per_mol": 144.6, "log10_of_the_rate_per_second_with_1_mol_per_L_of_etchant": {"ωB97M-V": -8.5, "PBE0-D3(BJ)": -7.7, "r²SCAN-D4": -5.7, "LC-ωPBE-D3(BJ)": -10.3, "ωB97M-V in C-PCM": -8.4}}], "net_reaction": {"about": "That bond's reaction with the neutral reagent, between separate molecules in the continuum with no explicit water, each at 1 mol/L but for water, which is pure. Against eight measured equilibria, ωB97M-V's net reactions are 28 kJ/mol (109%) too favourable for the four in which HF replaces a borate's OH, and 6 (47%) off on average for the rest. Against the NBS tables (Wagman et al., J. Phys. Chem. Ref. Data 11, Suppl. 2, 1982), ωB97M-V in SMD hydrates a lone HF 14 kJ/mol (43%) too weakly, and a water 4 kJ/mol (16%) too strongly, which by itself makes the side with HF too high.", "smiles": "F + [SiH2]1[SiH]2[SiH2][SiH]3[SiH2][SiH]1[SiH2][SiH]([SiH2]2)[SiH2]3 >> F[Si]12[SiH2][SiH]3[SiH2][SiH]([SiH2][SiH]([SiH2]3)[SiH2]1)[SiH2]2 + [H][H]", "free_energy_at_25_C_kJ_per_mol": {"ωB97M-V": -69.2, "PBE0-D3(BJ)": -60.0, "r²SCAN-D4": -75.1, "LC-ωPBE-D3(BJ)": -63.1, "CCSD(T)": -64.7, "ωB97M-V in C-PCM": -73.7}, "energy_without_thermal_terms_by_ωB97M-V_kJ_per_mol": -64.9}, "other_saddles_or_held_points": {"about": "These are the structures' own B3LYP-D4 energies, with no thermal terms, above the reactants' complex. None is on the paths above.", "list": [{"between": ["the reactants' complex", "the products' complex"], "is_a_saddle": true, "energy_kJ_per_mol": 123.8, "changing_bonds_ang": ["Si–H 1.86", "H–H 1.02", "F–H 1.34", "O–H 1.23", "O–H 1.07"]}]}, "starts_in_the_search": 8397, "series": ["Si–H on cages cut from silicon, in which what changes is the site", "Si–H at a corner of a ten-atom cage cut from silicon and capped with H, as on a (111) face with each etchant"], "structures_ang": {"the separate cluster": ["Si 2.608 -0.470 -0.555", "Si 1.339 -1.629 1.045", "Si -0.480 -2.666 -0.016", "Si -1.821 -1.046 -1.058", "Si -0.543 0.114 -2.649", "Si 1.279 1.159 -1.601", "Si 0.479 2.664 0.014", "Si -0.793 1.516 1.619", "Si 0.545 -0.113 2.651", "Si -2.605 0.468 0.556", "H 3.126 -1.426 -1.574", "H 3.776 0.179 0.103", "H 2.189 -2.660 1.708", "H -1.287 -3.418 0.986", "H 0.016 -3.638 -1.030", "H -2.979 -1.706 -1.727", "H -0.052 -0.833 -3.688", "H -1.392 1.138 -3.322", "H 2.089 1.896 -2.615", "H -0.364 3.701 -0.643", "H 1.624 3.352 0.674", "H -1.299 2.478 2.642", "H -0.253 -0.840 3.678", "H 1.694 0.539 3.339", "H -3.433 -0.253 1.562", "H -3.466 1.494 -0.097"], "the reactants' complex": ["Si 0.513 1.713 1.877", "Si 2.475 1.428 0.620", "Si 3.860 -0.123 1.707", "Si 2.745 -2.179 1.901", "Si 0.775 -1.870 3.139", "Si -0.626 -0.332 2.051", "Si -1.146 -1.185 -0.072", "Si 0.814 -1.431 -1.338", "H 0.478 -1.943 -2.698", "Si 1.944 0.617 -1.518", "Si 2.214 -2.967 -0.245", "F -4.299 -0.191 -2.878", "F -5.122 0.367 -0.820", "O -3.494 2.144 0.478", "O -1.942 0.868 -3.436", "O -1.656 2.824 -1.535", "H 0.867 2.196 3.241", "H -0.352 2.743 1.240", "H 3.186 2.735 0.498", "H 4.222 0.385 3.060", "H 5.121 -0.303 0.935", "H 3.626 -3.165 2.594", "H 1.115 -1.375 4.502", "H 0.069 -3.174 3.292", "H -1.875 -0.150 2.845", "H -1.789 -2.520 0.088", "H -2.105 -0.296 -0.770", "H 1.102 1.612 -2.238", "H 3.196 0.428 -2.303", "H 1.531 -4.287 -0.143", "H 3.466 -3.163 -1.029", "H -4.720 0.090 -1.825", "H -4.080 1.497 0.029", "H -2.822 2.375 -0.202", "H -2.829 0.462 -3.258", "H -2.011 1.246 -4.325", "H -0.735 2.802 -1.235", "H -1.716 2.121 -2.230"], "saddle 1": ["Si 3.279 -1.972 -0.250", "Si 1.794 -3.291 -1.500", "Si 1.204 -2.006 -3.369", "Si -0.021 -0.147 -2.627", "Si 1.365 1.148 -1.249", "Si 2.103 -0.120 0.582", "Si 0.360 -0.977 1.908", "Si -1.379 -1.844 0.599", "H -2.417 -2.662 1.284", "Si -0.138 -3.759 -0.238", "Si -1.921 -0.953 -1.500", "F -3.439 3.713 1.445", "F -2.555 -0.239 1.409", "O 0.196 3.043 2.131", "O -1.912 2.067 0.761", "O -1.562 5.043 2.828", "H 4.429 -1.536 -1.092", "H 3.837 -2.751 0.893", "H 2.502 -4.527 -1.956", "H 2.416 -1.569 -4.120", "H 0.363 -2.801 -4.310", "H -0.448 0.672 -3.801", "H 2.560 1.569 -2.037", "H 0.675 2.390 -0.808", "H 3.012 0.716 1.423", "H -0.062 0.048 2.900", "H 0.964 -2.099 2.691", "H 0.314 -4.658 0.874", "H -0.979 -4.638 -1.114", "H -2.958 0.115 -1.474", "H -2.469 -2.054 -2.349", "H -2.316 4.650 2.324", "H -2.719 2.880 1.102", "H 0.888 3.364 1.533", "H -1.069 2.312 1.232", "H -2.177 1.119 1.050", "H -0.312 3.848 2.402", "H -1.408 5.909 2.421"], "intermediate 1": ["Si 3.290 -1.963 -0.226", "Si 1.820 -3.331 -1.436", "Si 1.289 -2.116 -3.368", "Si 0.032 -0.246 -2.718", "Si 1.355 1.111 -1.338", "Si 2.086 -0.098 0.534", "Si 0.327 -0.918 1.864", "Si -1.474 -1.717 0.587", "H -2.439 -2.665 1.222", "Si -0.159 -3.678 -0.203", "Si -1.901 -0.992 -1.606", "F -3.503 3.692 1.832", "F -2.568 -0.312 1.264", "O 0.220 3.086 1.904", "O -2.044 2.175 0.739", "O -1.423 4.940 3.118", "H 4.449 -1.543 -1.065", "H 3.845 -2.693 0.952", "H 2.535 -4.586 -1.830", "H 2.515 -1.692 -4.106", "H 0.476 -2.942 -4.308", "H -0.366 0.538 -3.928", "H 2.551 1.566 -2.106", "H 0.609 2.334 -0.934", "H 2.975 0.774 1.359", "H -0.045 0.130 2.858", "H 0.906 -2.047 2.654", "H 0.259 -4.562 0.939", "H -0.972 -4.598 -1.071", "H -2.927 0.088 -1.705", "H -2.431 -2.138 -2.405", "H -2.244 4.607 2.692", "H -2.877 2.985 1.335", "H 0.805 3.495 1.249", "H -1.150 2.396 1.116", "H -2.233 1.222 0.962", "H -0.247 3.836 2.347", "H -1.342 5.861 2.824"], "saddle 2": ["Si 2.314 -2.413 1.669", "Si 3.528 -0.598 0.813", "Si 3.909 -0.919 -1.478", "Si 1.839 -1.032 -2.570", "Si 0.725 -2.931 -1.771", "Si 0.286 -2.628 0.511", "Si -1.039 -0.707 0.815", "Si 0.123 1.272 0.294", "H -0.372 1.898 1.934", "Si 2.301 1.376 1.173", "Si 0.588 0.889 -2.052", "F -0.670 2.699 -0.163", "F -2.264 2.642 2.660", "O -3.092 3.094 -1.611", "O -4.341 1.077 1.999", "O -4.576 0.918 -0.724", "H 2.050 -2.202 3.121", "H 3.107 -3.668 1.536", "H 4.833 -0.494 1.533", "H 4.716 0.216 -2.010", "H 4.693 -2.168 -1.693", "H 2.060 -1.163 -4.042", "H -0.560 -3.127 -2.502", "H 1.549 -4.156 -1.977", "H -0.459 -3.809 1.043", "H -2.219 -0.840 -0.089", "H -1.559 -0.703 2.211", "H 2.293 1.660 2.636", "H 3.027 2.504 0.519", "H -0.685 0.792 -2.834", "H 1.329 2.047 -2.645", "H -1.277 2.259 2.261", "H -3.624 2.320 -1.310", "H -2.241 2.989 -1.151", "H -4.150 0.206 2.379", "H -3.567 1.636 2.249", "H -4.480 0.942 0.262", "H -4.096 0.122 -0.997"], "the products' complex": ["Si -0.803 -2.952 2.915", "Si 0.063 -3.752 0.886", "Si 2.306 -3.097 0.666", "Si 2.463 -0.755 0.730", "Si 1.619 -0.001 2.785", "Si -0.639 -0.611 2.984", "Si -1.887 0.304 1.216", "Si -1.003 -0.513 -0.801", "H 0.575 3.773 1.254", "Si -1.184 -2.852 -0.890", "Si 1.237 0.145 -1.062", "F -1.896 0.120 -2.059", "F -0.664 3.808 -3.297", "O 1.295 4.557 -1.786", "O -2.678 3.030 -1.840", "O -0.404 1.436 -4.334", "H -0.038 -3.538 4.050", "H -2.227 -3.366 3.053", "H -0.040 -5.239 0.841", "H 3.106 -3.681 1.778", "H 2.855 -3.609 -0.620", "H 3.891 -0.346 0.588", "H 2.392 -0.635 3.889", "H 1.770 1.474 2.902", "H -1.191 -0.107 4.274", "H -1.820 1.788 1.239", "H -3.312 -0.110 1.331", "H -0.662 -3.341 -2.195", "H -2.615 -3.246 -0.773", "H 1.335 1.628 -1.077", "H 1.768 -0.386 -2.346", "H 0.534 4.257 -2.361", "H 1.154 4.110 -0.939", "H 0.688 3.064 1.000", "H -2.629 2.064 -1.903", "H -1.911 3.347 -2.392", "H -0.489 2.351 -3.945", "H -0.958 0.883 -3.763"]}, "run_times": ["search by a learned potential (OrbMol-v2) plus a model of solvation (38 atoms): 982 s on 32 vCPUs (AMD EPYC).", "convergence of saddles, with the descents to their ends, by B3LYP-D4 in C-PCM water, in PySCF, 3 runs (38 atoms): 1,762 to 2,374 s each on 16 vCPUs (AMD EPYC).", "relaxation of the lowest candidates by B3LYP-D4 in C-PCM water, in PySCF, 5 runs (26 to 38 atoms): 52 to 2,163 s each on 16 vCPUs (AMD EPYC).", "vibrations by B3LYP-D4 in C-PCM water, in PySCF, 12 runs (26 to 38 atoms): 543 to 1,661 s each on 32 vCPUs (AMD EPYC, Intel Xeon).", "search by a learned potential (OrbMol-v2) plus a model of solvation, 3 runs (12 to 26 atoms): 37 to 333 s each on 16 vCPUs (AMD EPYC).", "relaxation of the lowest candidates by B3LYP-D4 in C-PCM water, in PySCF, 3 runs (2 to 12 atoms): 12 to 105 s each on 4 vCPUs (AMD EPYC).", "vibrations by B3LYP-D4 in C-PCM water, in PySCF, 3 runs (2 to 12 atoms): 4 to 189 s each on 4 vCPUs (AMD EPYC).", "search by a learned potential (OrbMol-v2) plus a model of solvation, 2 runs (2 atoms): 11 to 13 s each on 4 vCPUs (AMD EPYC).", "def2-TZVPD single points in PySCF, in four functionals in SMD water, and in ωB97M-V also in C-PCM and a vacuum, 5 runs (38 atoms): 628 to 1,015 s each on 16 vCPUs (AMD EPYC, Intel Xeon).", "def2-TZVPD single points in PySCF, in four functionals in SMD water, and in ωB97M-V also in C-PCM and a vacuum, 4 runs (2 to 26 atoms): 5 to 874 s each on 4 vCPUs (AMD EPYC, Intel Xeon).", "def2-TZVPD single points in PySCF, in four functionals in SMD water, and in ωB97M-V also in C-PCM and a vacuum (26 atoms): 487 s on 8 vCPUs (Intel Xeon)."]}